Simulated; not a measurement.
{"formula": "CaCuZn", "space_group": "Pmma", "property": "optical response and colour of a metal", "method": {"name": "r²SCAN", "program": "dft", "known_error": "In our tests on 21 metals, its reflectance near 633 nm missed the measured one by 4 percentage points in the median, but by 19 to 28 in copper, TiN and AuAl₂, and in an earlier test by 38 in VN."}, "notes": ["The spectrum is that of independent particles, without local fields or spin–orbit coupling. The free electrons' damping isn't calculated, but taken as 0.1 eV. The transitions between bands are smeared by 0.1 eV, and their lifetimes, which would smooth peaks and dips, are left out.", "r²SCAN puts the filled d bands of Cu too high, so any transitions from them begin too low, in a true metal by some tenths of an eV.", "The lowest plasmon is taken as the first energy at which ε₁ rises through zero with an ε₂ under 2, or under 5 if that zero is sharp. The strongest peak of energy loss can lie far higher. Over 8 eV ε₁ often grazes zero, so the plasmon can be many eV wide, and another zero could have counted. Its energy hasn't been tested against measurement."], "caution": "The crystal's structure or ground state is in some doubt; see the notes after the results.", "structure": {"cell": {"a": 4.275, "b": 3.893, "c": 7.411}, "sites": [["Ca", "2e", 0.25, 0, 0.2339], ["Cu", "2f", 0.25, 0.5, 0.9188], ["Zn", "2f", 0.25, 0.5, 0.5881]], "relaxed_in": "r²SCAN", "starting_structure": "a calculated one from the Alexandria database"}, "values": {"unscreened_plasma_energy_of_free_electrons_eV": 6.31, "least_unscreened_plasma_energy_over_polarisations_eV": 5.75, "polarisation_of_plasmon_and_onset": "along a", "lowest_plasmon_eV": 10.88, "interband_onset_eV": null, "reflectance_percent": {"450 nm": 64, "550 nm": 66, "633 nm": 66, "650 nm": 69}, "permittivity_at_633_nm": {"ε1": -12, "ε2": 6.1}, "interband_ε2": {"0.5 eV": 46, "0.75 eV": 32, "1 eV": 19, "1.25 eV": 17, "1.5 eV": 13, "2 eV": 5.4, "3 eV": 5.8, "5 eV": 3.8}, "plasmonic_quality_−ε1/ε2_at_633_nm": 2.0, "colour_CIELAB": {"L*": 85, "a*": -1, "b*": 2, "C*": 2}, "sunlight_absorbed_by_an_opaque_piece_percent": 24, "daylight_through_a_10_nm_film_percent": 42, "width_of_hyperbolic_range_eV": 0.0, "absorption_of_a_small_sphere_in_water_um2_per_um3": {"400 to 700 nm": 27, "700 to 1350 nm": 5.8}, "mean_interband_ε2_from_800_to_2500_nm": 24}, "ground_state": {"method": "r²SCAN", "program": "dft", "energy_above_hull_meV_per_atom": 45, "magnetic_order": "none"}, "notes_on_the_results": {"notes": ["A reflectance is a flat surface's at normal incidence, and the colour is that of its mirror reflection in daylight. They and ε are means over polarisations. The film is free-standing, and the sunlight is AM1.5G. The sphere is far smaller than the wavelength, and a value for a range is a mean over photon energy.", "The crystal is so anisotropic that the film is calculated from the whole tensor of ε, and not from its mean. The film's value is the daylight that passes through flat grains which are much wider than the wavelength, averaged over all their orientations, for unpolarised light that falls face on. A single crystal 10 nm thick would pass 36 to 48%, depending on its orientation. A film whose grains are far smaller than its thickness would pass 43%, by Bruggeman's effective medium. We haven't tested either model of the grains against a measured film, and grains of a size between them can give a value outside both.", "The free electrons' plasma energy is 6.31 eV (6.9 along a, 5.7 along b and 6.2 along c). The plasmon is given for light polarised along a, where the crystal conducts best. With the transitions between bands, the lowest plasmon lies at 10.88 eV, where that polarisation's ε₁ rises through zero and ε₂, with the free electrons' part, is 0.61.", "Up to 8 eV, the mean ε₂ of the transitions between bands has local peaks of 7.2 at 2.6 eV and 4.0 at 5.2 eV. For light polarised along a, the ε₂ of the transitions between bands is already over 1 at 0.3 eV, the lowest energy that is looked at, so no onset is given. A clear window, in which it stays under 1 just above the plasmon, is looked for only where the plasmon lies under 5 eV.", "At 633 nm, by axis, ε is −18 + 8.7i along a, −0.23 + 3.6i along b and −19 + 6.0i along c. Depending on the polarisation, it reflects 83% along a, 28% along b and 88% along c, a contrast of 60 points.", "Between 0.5 and 5 eV, a small sphere of it in water absorbs with its most prominent peak at 4.12 eV, where its cross-section for each volume is 130 μm² per μm³ and ε is −2.7 + 2.3i for the polarisation that absorbs most. The sphere's plasmon needs ε₁ near −3.5 and a small ε₂.", "From 1.98 eV to 2.56 eV, ε₁ is negative for one polarisation and positive for another, and that is the widest of several such stretches. But to count as hyperbolic it has to be larger in size than ε₂ in both, and no such range is 0.05 eV wide. Within that stretch it comes nearest at 2.24 eV, where ε is −14 + 5.8i along a, 4.1 + 7.0i along b and −12 + 4.2i along c.", "The remaining notes are on the crystal's structure and ground state.", "Another structure of this formula, one built by analogy with a form of CaAgZn, in space group C2/m, lies 27 meV per atom below the crystal."]}, "run_times": {"this_property": ["r²SCAN single point with independent-particle optics (6 atoms, 448 k-points, 224-point k-mesh for the optics, 90 bands, k·p interpolation between the k-points): 80 s on 4 vCPUs (Intel Xeon)."]}}